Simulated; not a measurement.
{"formula": "SnBiP", "space_group": "C2/m", "property": "optical response and colour of a metal", "method": {"name": "r²SCAN+rVV10", "program": "dft", "known_error": "In our tests on 21 metals, its reflectance near 633 nm missed the measured one by 4 percentage points in the median, but by 19 to 28 in copper, TiN and AuAl₂, and in an earlier test by 38 in VN."}, "notes": ["The spectrum is that of independent particles, without local fields or spin–orbit coupling. The free electrons' damping isn't calculated, but taken as 0.1 eV. The transitions between bands are smeared by 0.1 eV, and their lifetimes, which would smooth peaks and dips, are left out.", "A reflectance is a flat surface's at normal incidence, and the colour is that of its mirror reflection in daylight. They and ε are means over polarisations. The film is free-standing and has that mean ε, and the sunlight is AM1.5G. The sphere is far smaller than the wavelength, and a value for a range is a mean over photon energy.", "The lowest plasmon is taken as the first energy at which ε₁ rises through zero with an ε₂ under 2, or under 5 if that zero is sharp. The strongest peak of energy loss can lie far higher. Over 8 eV ε₁ often grazes zero, so the plasmon can be many eV wide, and another zero could have counted. Its energy hasn't been tested against measurement."], "structure": {"cell": {"a": 5.005, "b": 20.691, "c": 3.253, "beta": 106.95}, "sites": [["Sn", "4g", 0, 0.1042, 0], ["Bi", "4h", 0, 0.2991, 0.5], ["P", "4i", 0.3493, 0, 0.1825]], "relaxed_in": "r²SCAN+rVV10", "starting_structure": "a calculated one from the Alexandria database"}, "values": {"unscreened_plasma_energy_of_free_electrons_eV": 6.18, "least_unscreened_plasma_energy_over_polarisations_eV": 4.55, "polarisation_of_plasmon_and_onset": "in the direction in which the crystal conducts best", "lowest_plasmon_eV": 15.13, "interband_onset_eV": null, "reflectance_percent": {"450 nm": 65, "550 nm": 67, "633 nm": 70, "650 nm": 71}, "permittivity_at_633_nm": {"ε1": -15, "ε2": 23}, "interband_ε2": {"0.5 eV": 63, "0.75 eV": 44, "1 eV": 41, "1.25 eV": 37, "1.5 eV": 33, "2 eV": 22, "3 eV": 11, "5 eV": 6.6}, "plasmonic_quality_−ε1/ε2_at_633_nm": 0.64, "colour_CIELAB": {"L*": 86, "a*": 0, "b*": 2, "C*": 2}, "sunlight_absorbed_by_an_opaque_piece_percent": 29, "daylight_through_a_10_nm_film_percent": 19, "width_of_hyperbolic_range_eV": 0.0, "absorption_of_a_small_sphere_in_water_um2_per_um3": {"400 to 700 nm": 14, "700 to 1350 nm": 3.3}, "mean_interband_ε2_from_800_to_2500_nm": 42}, "ground_state": {"method": "r²SCAN+rVV10", "program": "dft", "energy_above_hull_meV_per_atom": 98, "magnetic_order": "none"}, "notes_on_the_results": {"notes": ["The free electrons' plasma energy is 6.18 eV (7.5 nearly perpendicular to the ab plane, 6.1 at 4° from a and 4.6 along b). The plasmon is given for light polarised in the direction in which the crystal conducts best. That polarisation's ε₁ first rises through zero at 4.98 eV, but with an ε₂ of 7.9 that is too damped to count as a plasmon. The lowest zero that is sharp, or has little loss, is the plasmon at 15.13 eV.", "Up to 8 eV, the mean ε₂ of the transitions between bands has a local peak of 8.5 at 5.2 eV. For light polarised in the direction in which the crystal conducts best, the ε₂ of the transitions between bands is already over 1 at 0.3 eV, the lowest energy that is looked at, so no onset is given. A clear window, in which it stays under 1 just above the plasmon, is looked for only where the plasmon lies under 5 eV.", "At 633 nm, depending on the polarisation, the reflectance runs from 68 to 72%, a contrast of 5 points by the unrounded values.", "The absorption of a small sphere of it in water has no strong, clear peak between 0.5 and 5 eV, but rises to 76 μm² per μm³ by 5 eV. The sphere's plasmon needs ε₁ near −3.5 and a small ε₂.", "From 0.81 eV to 1.35 eV, ε₁ is negative for one polarisation and positive for another, and that is the widest of several such stretches. But to count as hyperbolic it has to be larger in size than ε₂ in both, and no such range is 0.05 eV wide. Within that stretch it comes nearest at 1.18 eV, where ε is −36 + 33i nearly perpendicular to the ab plane and 3.8 + 44i along b.", "The remaining notes are on the crystal's structure and ground state.", "The crystal's relaxation began in space group P-1 with 6 atoms in the primitive cell, and ended within 0.03 Å of the higher symmetry of space group C2/m."]}, "run_times": {"this_property": ["r²SCAN+rVV10 single point with independent-particle optics (6 atoms, 416 k-points, 208-point k-mesh for the optics, 81 bands, k·p interpolation between the k-points): 40 s on 16 vCPUs (AMD EPYC)."]}}